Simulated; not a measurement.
{"formula": "ScCu5Zn2", "space_group": "P4/mmm", "property": "plasma frequency and Fermi velocity", "method": {"name": "r²SCAN", "program": "The DFT code and BoltzTraP2 26.3.1", "known_error": "In our tests on 28 metals, its plasma frequencies missed the measured ones by 13% in the median and were mostly too high, most of all in the magnets Fe and FeSn, at 1.7 and 2.6 times the measured."}, "notes": ["BoltzTraP2 interpolated the bands from 189 irreducible k-points. The sums over the Fermi surface are at 300 K, without spin–orbit coupling. The plasma frequency is Drude's, unscreened. All electrons are taken to have one mean free path λ, which isn't calculated. Correlations that make electrons heavier are left out."], "values": {"plasma_frequency_eV": 5.93, "rms_fermi_velocity_1e5_m_per_s": 6.5, "resistivity_times_mean_free_path_1e-16_ohm_m2": 9.47, "lowest_plasma_frequency_eV": 5.92, "highest_plasma_frequency_eV": 5.94, "resistivity_times_mean_free_path_along_best_axis_1e-16_ohm_m2": 9.17, "resistivity_times_mean_free_path_along_worst_axis_1e-16_ohm_m2": 9.63}, "structure": {"cell": {"a": 4.23, "c": 5.935}, "sites": [["Sc", "1a", 0, 0, 0], ["Cu", "1d", 0.5, 0.5, 0.5], ["Cu", "4i", 0, 0.5, 0.274], ["Zn", "1b", 0, 0, 0.5], ["Zn", "1c", 0.5, 0.5, 0]], "relaxed_in": "r²SCAN", "starting_structure": "a calculated one from the Open Quantum Materials Database"}, "ground_state": {"method": "r²SCAN", "program": "dft", "energy_above_hull_meV_per_atom": 105, "magnetic_order": "none"}, "notes_on_the_results": {"notes": ["The plasma frequency is 5.92 eV in the ab plane and 5.94 along c, with a root mean square of 5.93. On their own k-mesh, these sums have 0.42 states per eV and atom at the Fermi level.", "The resistivity times λ is 9.63 × 10⁻¹⁶ Ω m² in the ab plane and 9.17 along c, with a harmonic mean of 9.47."]}, "run_times": {"this_property": ["r²SCAN single point with band energies, 2 runs (8 atoms, 400 k-points): 21 s (bands at 75 k-points) and 25 s (bands at 189 k-points) on 4 vCPUs (Intel Xeon).", "r²SCAN single point with band energies (8 atoms, 400 k-points, bands at 320 k-points): 18 s on 16 vCPUs (Intel Xeon).", "BoltzTraP2, band interpolation and Boltzmann transport, 2 runs (8 atoms, 6 bands): 12 s (75 irreducible k-points) and 13 s (189 irreducible k-points) on 4 vCPUs (AMD EPYC).", "Together these used 9.5 vCPU-minutes."]}}